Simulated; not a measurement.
{"formula": "Co4SnSb12", "space_group": "Im-3", "property": "surface energy and work function", "of": {"face": "(2 1 1)", "terminations": ["Co2SnSb2, with 2 Sb at 0.65 Å beneath it as cut", "2 Sb, with Sb at 0.66 Å beneath it as cut"]}, "method": {"name": "r²SCAN on a slab", "program": "dft", "known_error": "In our r²SCAN tests, work functions were 0.2 eV too low on average and up to 0.7 (37 faces of 16 crystals), and five elements' mean surface energies within 21% of measurement; compounds' are untested."}, "notes": ["The slab has no spin, so any moment that Co would take up at the face is left out.", "The surface stress is rough: in our test on one face of a metal, it went from 0.8 to 1.9 N/m with the mesh and the thickness.", "The slab's two sides differ, so its energy and stress are their means, and any pair of numbers is in the order of the terminations.", "The slab is bare and stoichiometric. A learned potential (PET-OMat) chose its cut and starting positions, from which r²SCAN relaxed it, with its middle held. A reconstruction may have been missed, and no other thickness was tried.", "The values leave out spin–orbit coupling.", "The remaining notes are on the crystal's structure and ground state.", "r²SCAN puts the magnetic metals Cr, Fe and Co too low in energy beside many of their compounds, so one that has been made can seem unstable, most of all where that element is among its competing phases. r²SCAN puts grey tin, the reference for Sn, about 0.1 eV per atom too far below white tin, the metal (against the real difference in Mehl et al., arXiv:2010.07168). So a metal's formation energy can be about 0.1 eV too high for each Sn atom, as our fit to measured intermetallics also finds, with a wide scatter. That changes its energy above the hull only where elemental Sn is a competing phase."], "caution": "Some of these results are doubtful; see the notes after them.", "values": {"mean_surface_energy_J_per_m2": 0.85, "work_function_eV": [4.4, 4.66], "mean_tensile_surface_stress_averaged_over_directions_N_per_m": 0.7, "outer_atoms_move_out_from_slab_middle_A": [{"Sb": {"least": -0.24, "greatest": 0.15}, "Sn": 1.18, "Co": -0.31}, {"Sb": -0.04}]}, "structure": {"cell": {"a": 9.137}, "sites": [["Co", "8c", 0.25, 0.25, 0.25], ["Sn", "2a", 0, 0, 0], ["Sb", "24g", 0, 0.1583, 0.3324]], "relaxed_in": "r²SCAN", "starting_structure": "a calculated one from the Materials Project", "slab": {"atoms": 51, "thickness_A": 11.2, "surface_cell": {"a": 7.91, "b": 12.92, "gamma": 90.0}}}, "ground_state": {"method": "r²SCAN", "program": "dft", "energy_above_hull_meV_per_atom": 86, "magnetic_order": "none"}, "notes_on_the_results": {"notes": ["Relaxing forms new Co–Sn bonds of 2.50 Å.", "It moves Sn atoms by up to 2.4 Å, so the values are of a face that has rearranged, and may no longer end as it was cut.", "The cut breaks 7.8 Co–Sb (2.55 Å), 4.9 Sn–Sb (3.36 Å) and 3.9 Sb–Sb (2.89 to 3.06 Å) bonds per nm², for the two new faces together.", "Another cut of this face gives 0.78 J/m², as the mean of its two sides."]}, "run_times": {"this_property": ["The learned potential PET-OMat, first guess at the structure, which DFT may not use (17 atoms): 6 s on 4 vCPUs (AMD EPYC).", "The learned potential PET-OMat, screening and relaxations of candidate slabs, 3 runs (at most 112 atoms): from 99 s (1 face) to 6.5 min (8 faces) on 16 vCPUs (AMD EPYC), summing to 10 min.", "r²SCAN relaxation in a fixed cell, 5 runs (cell with vacuum): from 67 s (51 atoms, 16 k-points, 6 steps) to 4.1 min (51 atoms, 15 k-points, 7 steps) on 16 vCPUs (Intel Xeon), summing to 12 min.", "r²SCAN single point, 8 runs: from 59 s (17 atoms, 539 k-points) to 3.5 min (51 atoms, 35 k-points, cell with vacuum) on 16 vCPUs (Intel Xeon), summing to 16 min.", "Together these used 10 vCPU-hours.", "These runs were for 5 cuts of its faces together."]}}